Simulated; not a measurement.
{"formula": "Zr6AlSn", "space_group": "P-6m2", "property": "electric field gradients and quadrupole couplings", "method": {"name": "r²SCAN", "program": "dft", "known_error": "In our tests on 74 crystals, 83 quadrupole couplings of various elements lay typically 10% from the measured ones, and within 25% four times in five, though small ones can be far off."}, "notes": ["The gradients are for atoms at rest. Vzz is the tensor's principal value of largest size. A coupling is the size of eQVzz/h, for the isotope's tabulated quadrupole moment Q (Stone, IAEA, INDC(NDS)-0833, 2021). A site's number counts its element's sites in the structure's order.", "Spin–orbit coupling is left out, which can move the gradients at and beside Sn. In our tests it moved some heavy elements' by next to nothing, and Bi's in Bi₂Se₃ by over half."], "caution": "Some of these results are doubtful; see the notes after them.", "structure": {"cell": {"a": 6.259, "c": 5.124}, "sites": [["Zr", "3j", 0.4972, 0.5028, 0], ["Zr", "3k", 0.8373, 0.1627, 0.5], ["Al", "1a", 0, 0, 0], ["Sn", "1d", "1/3", "2/3", 0.5]], "relaxed_in": "r²SCAN", "starting_structure": "a calculated one from the Alexandria database"}, "values": {"sites": {"Zr1": {"Vzz_1e21_V_per_m2": -2.89, "asymmetry": 0.07, "isotope": "91Zr", "quadrupole_coupling_size_MHz": 12.3, "highest_NQR_line_MHz": 3.69}, "Zr2": {"Vzz_1e21_V_per_m2": -3.8, "asymmetry": 0.68, "isotope": "91Zr", "quadrupole_coupling_size_MHz": 16.2, "highest_NQR_line_MHz": 4.51}, "Al": {"Vzz_1e21_V_per_m2": -0.12, "asymmetry": 0.0, "Vzz_axis": "along c", "isotope": "27Al", "quadrupole_coupling_size_MHz": 0.433, "highest_NQR_line_MHz": 0.13}, "Sn": {"Vzz_1e21_V_per_m2": -0.29, "asymmetry": 0.0}}}, "ground_state": {"method": "r²SCAN", "program": "dft", "energy_above_hull_meV_per_atom": 34, "magnetic_order": "none"}, "notes_on_the_results": {"notes": ["By Löwdin's projections, Al's p orbital along the axis of Vzz holds 0.86 electrons, and the two across it 0.85 each on average. These counts move charge from anions to cations, so they compare only between sites with like neighbours, and to about 0.03 electron. In our tests an imbalance of under 0.2 electron followed the gradient poorly.", "At Zr1, Zr2 and Sn, a coarser mesh of k-points may change the gradient by up to a quarter, or by 0.04 × 10²¹ V/m² where it is small.", "The remaining notes are on the crystal's structure and ground state.", "Another structure of this formula, one built by analogy with a form of Zr₆InAl, in space group P4/mmm, lies 9 meV per atom below the crystal."]}, "run_times": {"this_property": ["r²SCAN single point with electric field gradients (8 atoms, 2,704 k-points): 17 s on 16 vCPUs (AMD EPYC).", "r²SCAN single point with electric field gradients (8 atoms, 1,300 k-points): 25 s on 4 vCPUs (AMD EPYC).", "r²SCAN single point (8 atoms, 640 k-points): 24 s on 4 vCPUs (AMD EPYC).", "Together these used 7.8 vCPU-minutes."]}}